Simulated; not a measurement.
{"formula": "Ag3ReBr2Cl6", "space_group": "C2/m", "property": "band gap", "method": {"name": "HSE06, without phonons or spin–orbit coupling", "program": "dft", "known_error": "In our tests HSE06 and r²SCAN disagreed on which magnets are half-metals, as on Co₂MnSi and Co₂FeSi, and we have no test of one spin's gap against measurement."}, "notes": ["HSE06 exaggerates a metal's splitting of the spins, and can make a half-metal of one that really has no such gap, or no moments.", "The calculation keeps the crystal's symmetry, so it could miss a gap that needs orbitals or charges to order, or atoms to pair.", "Spin–orbit coupling, which is left out, can open a gap in a partly filled 4d or 5d shell.", "The remaining notes are on the crystal's structure and ground state.", "Without a U, r²SCAN+rVV10 can turn an insulating oxide or halide with moments into a metal.", "The magnetic orders were compared without spin–orbit coupling, which is strong on Re, and can change which is lowest.", "r²SCAN+rVV10 can give a metal moments that are too large, or that the real one lacks, and can choose the wrong order."], "values": {"band_gap_eV": 0.0, "gap_of_one_spin_eV": 2.1}, "structure": {"cell": {"a": 14.086, "b": 7.224, "c": 5.703, "beta": 93.25}, "sites": [["Ag", "2a", 0, 0, 0], ["Ag", "4f", 0.25, 0.25, 0.5], ["Re", "2d", 0, 0.5, 0.5], ["Br", "4i", 0.1813, 0, 0.2073], ["Cl", "4i", 0.3734, 0, 0.7447], ["Cl", "8j", 0.0775, 0.2687, 0.7275]], "relaxed_in": "r²SCAN+rVV10", "starting_structure": "a calculated one from the Alexandria database"}, "ground_state": {"method": "r²SCAN+rVV10", "program": "dft", "energy_above_hull_meV_per_atom": 0, "band_gap_eV": 0.0, "band_gap_with_spin_orbit_eV": 0.0, "magnetic_order": "ferromagnetic"}, "notes_on_the_results": {"notes": ["It is a half-metal in HSE06: the minority spin has a gap of 2.10 eV, with the Fermi level about 0.4 eV above the gap's lower edge.", "In r²SCAN+rVV10 it is a half-metal too.", "The remaining notes are on the crystal's structure and ground state.", "The ground state's Fermi level lies about 0.5 eV below a gap of about 0.5 eV, with 1 hole between them for every 12 atoms."]}, "run_times": {"this_property": ["HSE06 single point with band energies, 2 runs (12 atoms, 50 k-points, bands at 7 k-points, spin-polarised): 63 s to 1.8 min each on 16 vCPUs (Intel Xeon).", "PBEsol+U single point, 6 runs (12 atoms, 9 k-points, spin-polarised): 4 to 5 s each on 4 vCPUs (AMD EPYC), summing to 26 s.", "PBEsol+U search for the lowest filling of the orbitals (12 atoms, 9 k-points, spin-polarised, light settings): 3 s on 4 vCPUs (AMD EPYC).", "Together these used 47 vCPU-minutes."]}}